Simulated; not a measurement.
{"formula": "SrCuScS3", "space_group": "Cmcm", "property": "point defect", "of": {"defect": "Cu on Sc's site"}, "method": {"name": "DD-RSH-CAM supercell at one k-point, with the atoms held where r²SCAN left them after a search in PBEsol, and corrected for its size", "program": "VASP 6.6.1, with our DFT code for the band gap and the permittivities, and pydefect 0.10.1 for the correction"}, "notes": ["Charges from 0 to −4 were calculated, in a supercell of 60 atoms whose images lie 9.7 Å apart. There, at one mean-value k-point, away from Γ, VASP relaxed 20 defect structures with PBEsol, and then, with r²SCAN, the best at each charge that the defect held. A relaxation stops, often at its first step in the second functional, once it is predicted to gain under 4 meV more in the first or 8 meV in the second, and that gain is counted. One that runs out of steps may have up to 50 meV left. The size correction (after Kumagai and Oba) uses a static permittivity of 13 to 21 by axis.", "The remaining notes are on the crystal's structure and ground state.", "r²SCAN puts Cu's and Ag's filled d levels too high, so such a compound's gap is typically 0.6 to 1.1 eV too narrow, and can close."], "caution": "Some of these results are doubtful; see the notes after them.", "values": {"stable_charges": null, "transition_levels": null}, "structure": {"cell": {"a": 3.827, "b": 12.906, "c": 9.744}, "sites": [["Sr", "4c", 0, 0.2522, 0.25], ["Cu", "4c", 0, 0.5292, 0.25], ["Sc", "4a", 0, 0, 0], ["S", "4c", 0, 0.9275, 0.25], ["S", "8f", 0, 0.3679, 0.5587]], "relaxed_in": "r²SCAN", "starting_structure": "a calculated one, made by putting other elements into a structure from the Materials Project or the Crystallography Open Database and relaxing it with the learned potential PET-OMat"}, "ground_state": {"method": "r²SCAN", "program": "our DFT code", "energy_above_hull_meV_per_atom": 0, "magnetic_order": "none"}, "notes_on_the_results": {"notes": ["VASP then ran DD-RSH-CAM on four of the defect's structures and on the perfect cell, with the atoms held. Those are the states that were stable in r²SCAN or might become so, with any other spin that lay lowest in PBEsol but that neither of the two could hold, and the hybrid hasn't tested any other charge. The valence-band top is the perfect cell's highest level, moved by r²SCAN's step from its k-point to the true top, and the gap of 2.4 eV is DD-RSH-CAM's by our DFT code. DD-RSH-CAM's share of exact exchange falls from 100% at short range to 15% at long range, which is the inverse of the crystal's electronic permittivity, and is half way between at 0.4 Å. In our tests DD-RSH-CAM gives Cu₂O its measured gap, but makes those of CuCl, CuBr and CuI 0.5 to 0.8 eV too wide.", "Its levels in DD-RSH-CAM aren't settled, since at a charge of 0 a carrier has a wide orbital, which in so small a cell gains up to 0.2 eV too much by exchange with itself.", "Counting from the valence-band top, the study from r²SCAN's energies, in HSE06's gap of 1.9 eV, has (0/−1) at 0.00 eV; (−1/−2) at 0.78 eV. That puts (0/−1) 1.89 eV and (−1/−2) 1.11 eV below HSE06's conduction-band bottom.", "These further numbers aren't settled. By DD-RSH-CAM's own states, at 0, −1 and −2, (0/−1) lies 0.21 eV above the valence-band top, and (−1/−2) lies 0.67 eV below the conduction-band bottom. The energy of so spread a hole depends on the cell. At its one k-point, the perfect crystal's highest filled level lies 0.21 eV below the valence-band top, and the hole gains up to 0.25 eV by exchange with itself."], "on_the_method": {"known_error": "This sort of defect wasn't checked systematically, but donors' levels deeper than 0.1 eV were 0.4 eV from measured ones on average, and anion vacancies' 0.2 eV."}}, "run_times": {"this_property": ["Our DFT code, r²SCAN DFPT permittivity and Born charges with their ground state (12 atoms, 96 k-points, further k-points of its own for the field's response): 32 s on 16 vCPUs (AMD EPYC).", "Our DFT code, RPA@r²SCAN dielectric matrix at one q-point with its ground state (12 atoms, 3 k-points, 1,004 empty bands, 150 eV screening cutoff): 20 s on 16 vCPUs (Intel Xeon).", "Our DFT code, DD-RSH-CAM single point (12 atoms, 96 k-points): 67 s on 16 vCPUs (AMD EPYC 9R45).", "Our DFT code, DD-RSH-CAM's screened stand-in single point with band energies (12 atoms, 96 k-points, bands at 1 k-point): 2.3 min on 16 vCPUs (Intel Xeon 6975P-C).", "Our DFT code, r²SCAN single point (12 atoms, 48 k-points): 9 s on 4 vCPUs (Intel Xeon).", "Our DFT code, HSE06 single point with band energies (12 atoms, 96 k-points, bands at 1 k-point): 73 s on 16 vCPUs (AMD EPYC).", "Our DFT code, r²SCAN single point with band energies (12 atoms, 96 k-points, bands at 4 k-points): 16 s on 4 vCPUs (Intel Xeon).", "Our DFT code, r²SCAN DFPT Γ-point phonons, permittivity and Born charges with their ground state (12 atoms, 96 k-points, further k-points of its own for the field's response): 53 s on 16 vCPUs (AMD EPYC).", "pydefect, finite-size charge corrections, 32 runs: 1 to 4 s each on 4 vCPUs, summing to 84 s.", "Its runs, timed or not, include those on the perfect crystal, and the semilocal search for the defect's structures."]}}